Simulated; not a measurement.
{"formula": "SrTeO4", "space_group": "Pbcn", "property": "point defect", "of": {"defect": "La on Sr's site"}, "method": {"name": "HSE06 supercell at one k-point, with the atoms held where r²SCAN left them after a search in PBEsol, and corrected for its size", "program": "VASP 6.6.1, with our DFT code for the band gap and the permittivities, and pydefect 0.10.1 for the correction", "known_error": "Twenty donors' levels were 0.13 eV from measured ones on average, but the eight deeper than 0.1 eV were 0.3 off and the worst 1.2."}, "notes": ["Charges from +1 to −1 were calculated, in a supercell of 96 atoms whose images lie 11.2 Å apart. There, at one mean-value k-point, away from Γ, VASP relaxed eleven defect structures with PBEsol, and then, with r²SCAN, the best at each charge that the defect held. A relaxation stops, often at its first step in the second functional, once it is predicted to gain under 4 meV more in the first or 8 meV in the second, and that gain is counted. One that runs out of steps may have up to 50 meV left. The size correction (after Kumagai and Oba) uses a static permittivity of 7.2 to 12.7 by axis.", "This La has its usual valence at a charge of +1, so at −1 the last electrons may be trapped on the host's atoms beside it. Only the nearest neighbours are listed, so longer bonds may be left out.", "The remaining notes are on the crystal's structure and ground state.", "The gap in r²SCAN is typically 20 to 30% too narrow, by our tests."], "caution": "Some of these results are doubtful; see the notes after them.", "structure": {"cell": {"a": 5.6, "b": 13.15, "c": 5.03}, "sites": [["Sr", "4c", 0, 0.1664, 0.25], ["Te", "4c", 0, 0.4302, 0.25], ["O", "8d", 0.1874, 0.4577, 0.5724], ["O", "8d", 0.2143, 0.3333, 0.1314]], "relaxed_in": "r²SCAN", "starting_structure": "a measured one from the Crystallography Open Database"}, "values": {"host_band_gap_eV": 4.32, "stable_charges": null, "transition_levels": [{"charges": "+1/-1", "above_valence_band_eV": null, "below_conduction_band_eV": null}]}, "ground_state": {"method": "r²SCAN", "program": "our DFT code", "energy_above_hull_meV_per_atom": 0, "magnetic_order": "none"}, "notes_on_the_results": {"notes": ["VASP then ran HSE06 on three of the defect's structures and on the perfect cell, with the atoms held. Those are the states that were stable in r²SCAN or might become so, with any other spin that lay lowest in PBEsol but that neither of the two could hold, and the hybrid hasn't tested any other charge. The valence-band top is the perfect cell's highest level, moved by r²SCAN's step from its k-point to the true top, and the gap of 4.3 eV is HSE06's by our DFT code. These values leave out spin–orbit coupling, which hardly changes the ground state's gap.", "As the Fermi level rises through the gap, the defect's charge seems to go from +1 to −1. (+1/−1) isn't settled: at a charge of 0, the study in r²SCAN, with self-interaction taken out, traps its electron, and the hybrid binds it less than that study does, and by under 0.6 eV if at all, on a structure from that study. Whatever that state's energy, the charges +1 and −1 cross 3.73 eV above the valence-band top and 0.59 eV below the conduction-band bottom, so the donor level is at least that deep. The charge of −1 may not be stable at all, since the state at a charge of 0 may lie lower.", "Counting from the valence-band top, the study from r²SCAN's energies, in the same gap, has (+1/0) at 3.21 eV; (0/−1) unsettled at 4.30 eV. That study's energy at a charge of 0 isn't plain r²SCAN's, whose self-interaction tends to spread a carrier. The trapped electron's energy is taken from its orbital, as calculated in the same structure without that carrier. Not all of that study's levels are settled.", "At a charge of +1, it has 6 O at 2.41 to 2.53 Å, where Sr had 6 O at 2.50 to 2.57 Å. At a charge of −1, it has 6 O at 2.29 to 2.55 Å, where Sr had 6 O at 2.50 to 2.57 Å.", "With self-interaction taken out, the study in r²SCAN traps an electron 1.11 eV from the conduction-band bottom, at a charge of 0. Methods can differ by half an eV or more on such a carrier, even on one structure.", "Where La has a partly filled d or f shell, its levels are less sure, since its structures and spins come from semilocal functionals, and a hybrid too can misplace such a shell. At a charge of −1 the extra electrons spread widely from each of the search's usual starting structures that settled in PBEsol, whose conduction band lies too low. So four distorted starting structures were relaxed again at a k-point where that band lies 0.38 eV higher. The lowest structure that kept those electrons localised was relaxed in r²SCAN at the usual k-point, and kept them there too.", "These further numbers aren't settled. A state at a charge of 0 isn't counted, since a carrier is bound less than in r²SCAN with its self-interaction taken out. If it is counted, then by HSE06's own states, at +1, 0 and −1, the metastable (+1/0) lies 0.43 eV below the conduction-band bottom.", "HSE06 often makes so wide a gap too narrow, by a few tenths of an eV or, in the widest, by over 2 eV, so levels may lie further from one edge or both than is given, and one just inside the true gap may be missed."]}, "run_times": {"this_property": ["Our DFT code, r²SCAN single point (24 atoms, 24 k-points): 13 s on 4 vCPUs (Intel Xeon 6975P-C).", "Our DFT code, HSE06 single point with band energies (24 atoms, 18 k-points, bands at 1 k-point): 83 s on 16 vCPUs (AMD EPYC).", "Our DFT code, r²SCAN single point with band energies (24 atoms, 64 k-points, bands at 4 k-points): 21 s on 4 vCPUs (AMD EPYC).", "Our DFT code, r²SCAN DFPT Γ-point phonons, permittivity and Born charges with their ground state (24 atoms, 24 k-points, further k-points of its own for the field's response): 5.6 min on 4 vCPUs (Intel Xeon Platinum 8259CL).", "pydefect, finite-size charge corrections, 21 runs: 2 to 4 s each on 4 vCPUs (AMD EPYC), summing to 55 s.", "Its runs, timed or not, include those on the perfect crystal, and the semilocal search for the defect's structures."]}}